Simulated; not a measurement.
{"formula": "CuAmOTe", "space_group": "P4/nmm", "property": "band gap", "method": {"name": "HSE06, without phonons or spin–orbit coupling", "program": "our DFT code", "known_error": "We have no test on such magnets, and in our tests on four magnetic dioxides of actinides HSE06 missed the measured gap by 0.3 eV on average."}, "notes": ["With americium this gap may depend on the code: in our one test, of its diiodide, VASP's was 0.4 eV narrower than our DFT code's.", "HSE06 with spin–orbit coupling isn't set up here for magnets.", "Spin–orbit coupling, which is left out, splits a partly filled f shell, and may change this gap markedly.", "The remaining notes are on the crystal's structure and ground state.", "Nearly all the compounds of Am from which the hull is built are copies of like elements' compounds, so a missing competing phase is likelier than usual.", "A partly filled 5f shell has several states in r²SCAN, and a calculation can end in one that is up to 0.1 eV per atom above the lowest, with another gap and another ranking of the magnetic orders. In our tests, r²SCAN's volumes for metals with moments on americium ran from 4 to 15% too large. In our tests against measurement, r²SCAN bound trivalent americium too weakly, by about 0.8 eV for each Am atom, and tetravalent by 0.4. So it can make americium divalent where it really isn't.", "The ground state's moments on americium are the spins alone, without the orbital moments that spin–orbit coupling brings. In trivalent americium, the usual kind, the orbital moment cancels the spin, so americium may really have no moment.", "DFT can miss strong correlation in the 5f bands of americium, so the real states at the Fermi level may be quite different.", "r²SCAN can give a metal moments that are too large, or that the real one lacks, and can choose the wrong order."], "caution": "The crystal's structure or ground state is in some doubt; see the notes after the results.", "values": {"band_gap_eV": 0.29, "gap_type": "direct", "valence_top_at": "Γ", "conduction_bottom_at": "Γ", "least_direct_gap_eV": 0.29, "band_gap_with_spin_orbit_eV": null}, "structure": {"origin_choice": 2, "cell": {"a": 4.049, "c": 9.613}, "sites": [["Cu", "2a", 0.75, 0.25, 0], ["Am", "2c", 0.25, 0.25, 0.3786], ["O", "2b", 0.75, 0.25, 0.5], ["Te", "2c", 0.25, 0.25, 0.825]], "relaxed_in": "r²SCAN", "starting_structure": "a guess, made by putting other elements into another crystal's structure, with its cell estimated from like compounds, by learned potentials and a fit to DFT's volumes"}, "ground_state": {"method": "r²SCAN", "program": "our DFT code", "energy_above_hull_meV_per_atom": 10, "band_gap_eV": 0.0, "band_gap_with_spin_orbit_eV": 0.0, "magnetic_order": "ferromagnetic"}, "notes_on_the_results": {"notes": ["Both edges belong to the majority spin.", "The conduction bands are as low at Z, to within 0.01 eV.", "The remaining notes are on the crystal's structure and ground state.", "Spin–orbit coupling takes the ground state's density of states at the Fermi level from 0.53 to 0.72 per eV per atom. So large a change may come from a sharp peak, and is then unreliable."]}, "run_times": {"this_property": ["Our DFT code, HSE06 single point with band energies, 7 runs (8 atoms, 147 k-points, spin-polarised): from 6.4 min (bands at 6 k-points) to 12 min (bands at 11 k-points) on 16 vCPUs (Intel Xeon), summing to 63 min.", "Our DFT code, PBEsol+U single point, 2 runs (8 atoms, 16 k-points, spin-polarised): 9 to 10 s each on 4 vCPUs (Intel Xeon).", "Our DFT code, PBEsol+U search for the lowest filling of the orbitals (8 atoms, 16 k-points, spin-polarised, light settings): 35 s on 4 vCPUs (Intel Xeon).", "Together these used 17 vCPU-hours."]}}